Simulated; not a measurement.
{"formula": "Yb2Co(SO4)2(TeO3)2", "space_group": "P-1", "property": "electric field gradients and quadrupole couplings", "method": {"name": "r²SCAN+U (U = 2.3 eV on Co)", "program": "dft", "known_error": "In our tests on 74 crystals, none a known magnet or with a U, 83 quadrupole couplings lay typically 10% from the measured ones, but small ones can be far off, and in four salts with nearly degenerate d orbitals Fe's Mössbauer splittings were mostly 1.6 to 3 times too large."}, "notes": ["The gradients are for atoms at rest. Vzz is the tensor's principal value of largest size. A coupling is the size of eQVzz/h, for the isotope's tabulated quadrupole moment Q (Stone, IAEA, INDC(NDS)-0833, 2021). A site's number counts its element's sites in the structure's order.", "Spin–orbit coupling is left out, which can move the gradients at and beside Yb and Te. In our tests it moved some heavy elements' by next to nothing, and Bi's in Bi₂Se₃ by over half.", "The gradients are those of the magnetic state, whose order, uneven filling of the orbitals or slight distortion can give a site a gradient or an asymmetry that the structure's symmetry forbids. Where it makes a site's atoms differ, the largest is given. An NQR line leaves out the hyperfine field of that order, which would split it.", "The remaining notes are on the crystal's structure and ground state.", "r²SCAN binds trivalent Yb too weakly, by about 0.6 eV for each Yb atom beyond its usual error, and divalent YbCl₂ by 0.4, in our tests against measurement. It also puts Yb's filled 4f levels too high, which narrows the gap of a compound of divalent Yb or closes it.", "Beside the open 4f shell of trivalent Ce, Eu or Yb, the gap in r²SCAN+U usually opens at the 4f levels, and was 4 to 8 times too narrow in our tests on five oxides.", "r²SCAN+U can choose the wrong magnetic order, or give one to a crystal that really has none."], "caution": "Some of these results are doubtful; see the notes after them.", "values": {"sites": {"Yb": {"Vzz_1e21_V_per_m2": null}, "Co": {"Vzz_1e21_V_per_m2": 10.5, "asymmetry": 0.44, "Vzz_axis": "at 69° to its shortest bond (to O)", "isotope": "59Co", "quadrupole_coupling_size_MHz": 106, "highest_NQR_line_MHz": 22.3}, "Te": {"Vzz_1e21_V_per_m2": -48.8, "asymmetry": 0.16}, "S": {"Vzz_1e21_V_per_m2": 0.71, "asymmetry": 0.8, "isotope": "33S", "quadrupole_coupling_size_MHz": 1.2, "highest_NQR_line_MHz": 0.659}, "O1": {"Vzz_1e21_V_per_m2": 10.2, "asymmetry": 0.51, "isotope": "17O", "quadrupole_coupling_size_MHz": 6.32, "highest_NQR_line_MHz": 1.81}, "O2": {"Vzz_1e21_V_per_m2": 13.7, "asymmetry": 0.1, "isotope": "17O", "quadrupole_coupling_size_MHz": 8.5, "highest_NQR_line_MHz": 2.55}, "O3": {"Vzz_1e21_V_per_m2": 13.8, "asymmetry": 0.14, "isotope": "17O", "quadrupole_coupling_size_MHz": 8.55, "highest_NQR_line_MHz": 2.56}, "O4": {"Vzz_1e21_V_per_m2": 13.7, "asymmetry": 0.12, "isotope": "17O", "quadrupole_coupling_size_MHz": 8.48, "highest_NQR_line_MHz": 2.54}, "O5": {"Vzz_1e21_V_per_m2": 13.5, "asymmetry": 0.17, "isotope": "17O", "quadrupole_coupling_size_MHz": 8.38, "highest_NQR_line_MHz": 2.5}, "O6": {"Vzz_1e21_V_per_m2": 9.97, "asymmetry": 0.02, "isotope": "17O", "quadrupole_coupling_size_MHz": 6.17, "highest_NQR_line_MHz": 1.85}, "O7": {"Vzz_1e21_V_per_m2": 9.96, "asymmetry": 0.05, "isotope": "17O", "quadrupole_coupling_size_MHz": 6.16, "highest_NQR_line_MHz": 1.85}}}, "structure": {"cell": {"a": 5.424, "b": 8.085, "c": 8.021, "alpha": 112.78, "beta": 107.15, "gamma": 96.86}, "sites": [["Yb", "2i", 0.339, 0.2668, 0.4722], ["Co", "1a", 0, 0, 0], ["Te", "2i", 0.3661, 0.7319, 0.8468], ["S", "2i", 0.0839, 0.783, 0.2734], ["O", "2i", 0.0519, 0.8008, 0.7607], ["O", "2i", 0.0385, 0.2182, 0.918], ["O", "2i", 0.1258, 0.3135, 0.6877], ["O", "2i", 0.2073, 0.9747, 0.4296], ["O", "2i", 0.2954, 0.6827, 0.2697], ["O", "2i", 0.3635, 0.5709, 0.6023], ["O", "2i", 0.4014, 0.0826, 0.1656]], "relaxed_in": "r²SCAN+U (U = 2.3 eV on Co)", "starting_structure": "a calculated one from the Alexandria database"}, "ground_state": {"method": "r²SCAN+U", "program": "dft", "energy_above_hull_meV_per_atom": 0, "magnetic_order": "ferrimagnetic", "kind_of_order_is_decided_in_this_method": false}, "notes_on_the_results": {"notes": ["In 10²¹ V/m², Vzz comes out as −11.1 (asymmetry 0.42) at Yb. That isn't given as a value, since the f shell may be partly filled, and this calculation can't be relied on for which of its orbitals are filled.", "By Löwdin's projections, Co's d orbitals hold 7.22 electrons, and dxy + dx²−y² − (dxz + dyz)/2 − dz² is +0.34, with z along the axis of Vzz. These counts move charge from anions to cations, so they compare only between sites with like neighbours, and to about 0.03 electron. A positive imbalance makes Vzz more positive, but uneven p orbitals, which aren't counted, often outweigh it.", "Where the asymmetry is near 1, Vzz's sign and axis say little.", "The remaining notes are on the crystal's structure and ground state.", "The magnetic order is undecided, since the lowest states are too close to rank with confidence.", "The electrons with a U may settle in several states, and this is the lowest that a search found in this cell."]}, "run_times": {"this_property": ["r²SCAN+U single point with electric field gradients (21 atoms, 160 k-points, spin-polarised): 5.5 min on 16 vCPUs (Intel Xeon).", "r²SCAN+U single point (21 atoms, 160 k-points, spin-polarised): 6.7 min on 16 vCPUs (Intel Xeon).", "Together these used 3.2 vCPU-hours."]}}